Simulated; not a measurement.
{"formula": "Ba3AsN", "space_group": "C2/m", "property": "band gap", "method": {"name": "HSE06, without phonons or spin–orbit coupling, but for the values that name the coupling", "program": "dft", "known_error": "In our tests on 150 semiconductors to which it gave 1 to 4 eV, HSE06 missed the measured gap by 0.3 eV on average, and was up to about 1 eV too narrow in ionic ones."}, "structure": {"cell": {"a": 12.582, "b": 7.268, "c": 6.623, "beta": 95.31}, "sites": [["Ba", "4i", 0.165, 0, 0.302], ["Ba", "8j", 0.0825, 0.2468, 0.7767], ["As", "4i", 0.335, 0, 0.7542], ["N", "2a", 0, 0, 0], ["N", "2c", 0, 0, 0.5]], "relaxed_in": "r²SCAN+rVV10", "starting_structure": "a calculated one from the Alexandria database"}, "values": {"band_gap_eV": 1.58, "gap_type": "direct", "valence_top_at": "Γ", "conduction_bottom_at": "Γ", "least_direct_gap_eV": 1.58, "band_gap_with_spin_orbit_eV": 1.55}, "ground_state": {"method": "r²SCAN+rVV10", "program": "dft", "energy_above_hull_meV_per_atom": 0, "band_gap_eV": 1.2, "magnetic_order": "none"}, "notes_on_the_results": {"notes": ["The gap with spin–orbit coupling is HSE06's, less the 0.03 eV that the coupling takes from the gap in r²SCAN on this structure."]}, "run_times": {"this_property": ["HSE06 single point with band energies (10 atoms, 50 k-points, bands at 4 k-points): 25 s on 16 vCPUs (AMD EPYC).", "r²SCAN single point, 2 runs (10 atoms): 8 s (36 k-points) and 16 s (135 k-points) on 4 vCPUs (AMD EPYC).", "r²SCAN single point with band energies (10 atoms, 36 k-points, bands at 77 k-points): 10 s on 16 vCPUs (AMD EPYC).", "r²SCAN single point with band energies (10 atoms, 36 k-points, bands at 5 k-points): 8 s on 4 vCPUs (AMD EPYC).", "r²SCAN+SOC single point with band energies (10 atoms, 36 k-points, with a search for the band edges over many further k-points): 20 s on 16 vCPUs (AMD EPYC).", "Together these used 17 vCPU-minutes.", "Of these, the runs added for a study of the band edges with spin–orbit coupling (methods run: r²SCAN, r²SCAN+SOC) used 10 vCPU-minutes.", "A calculation may also rest on runs that weren't added for it."]}}